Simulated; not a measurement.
{"formula": "Cu2SiSeS2", "space_group": "Imm2", "property": "Bader charges", "method": {"name": "r²SCAN, with Bader's analysis of the density", "program": "our DFT code", "known_error": "In our tests on over 100 crystals, our DFT code's and VASP's mean charges of an element differed by 0.01 e in the median, and by about 0.3 e at most, in perchlorates, where our DFT code's match a calculation with all the electrons."}, "notes": ["A Bader charge is not an oxidation state: in a salt it's usually smaller, and in an alloy it also counts how the atoms share the space.", "Our own script averages the atoms' charges, and gives any maximum of the density on a bond between two like atoms of a non-metal or metalloid to those atoms.", "The remaining notes are on the crystal's structure and ground state.", "r²SCAN puts Cu's and Ag's filled d levels too high, so such a compound's gap is typically 0.6 to 1.1 eV too narrow, and can close."], "structure": {"cell": {"a": 3.745, "b": 11.058, "c": 5.369}, "sites": [["Cu", "4d", 0, 0.3253, 0], ["Si", "2a", 0, 0, 0.0604], ["Se", "2b", 0, 0.5, 0.2856], ["S", "4d", 0, 0.1631, 0.2633]], "relaxed_in": "r²SCAN", "starting_structure": "a calculated one, made by putting other elements into a structure from the Materials Project or the Crystallography Open Database and relaxing it with the learned potential PET-OMat"}, "values": {"mean_charges_e": {"Cu": 0.52, "Si": 2.3, "Se": -0.99, "S": -1.18}, "mean_basin_volumes_Å3": {"Cu": 13.8, "Si": 8.0, "Se": 27.8, "S": 23.9}}, "ground_state": {"method": "r²SCAN", "program": "our DFT code", "energy_above_hull_meV_per_atom": 4, "magnetic_order": "none"}, "run_times": {"this_property": ["Our DFT code, r²SCAN single point with Bader charges (6 atoms, 320 k-points): 24 s on 4 vCPUs (Intel Xeon)."]}}